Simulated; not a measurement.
{"formula": "MgCdGe2As4", "space_group": "I-4", "property": "Seebeck coefficient against doping and temperature", "of": {"carriers": "holes"}, "method": {"name": "Boltzmann equation at a constant relaxation time, on r²SCAN's bands with spin–orbit coupling and without rVV10", "program": "The DFT code and BoltzTraP2 26.3.1", "known_error": "In our tests on 18 doped crystals with gaps under 1 eV in r²SCAN, it missed 76 measured coefficients by 24 μV/K in the median, and nine in ten by under 100."}, "notes": ["BoltzTraP2 interpolated the bands from 223 k-points that symmetry leaves distinct, and misses further points near the edges by about 1 meV.", "Each mass is that of one parabolic band with as many holes and the same conductivity or Seebeck coefficient. Those are of the holes alone, and count the undoped crystal's own among them.", "The values without an axis are for grains of all orientations side by side.", "While one sign of carrier conducts, the coefficient depends on how the relaxation time changes with energy, and not on its length. The second set of values has scattering in proportion to the density of states, which in doped crystals missed measurements by more, nearly always falling short, and sometimes had the wrong sign.", "Doping only moves the Fermi level in the static crystal's bands, which is crude at 10²¹ per cm³. Phonon drag and polarons are left out, and whether the crystal can be so doped or so heated isn't calculated."], "caution": "Some of these results are doubtful; see the notes after them.", "values": {"net_doping_per_cm3": [1e+18, 1e+19, 1e+20, 1e+21], "seebeck_coefficient_microvolt_per_K": {"300 K": [383, 217, 114, 44], "600 K": [556, 364, 201, 86], "900 K": [514, 449, 266, 120]}, "seebeck_coefficient_with_scattering_by_density_of_states_microvolt_per_K": {"300 K": [258, 93, 36, 6], "600 K": [401, 217, 83, 16], "900 K": [-293, 273, 137, 32]}, "seebeck_coefficient_by_axis_microvolt_per_K": {"a": {"300 K": [420, 245, 117, 44], "600 K": [570, 376, 203, 85], "900 K": [511, 452, 267, 120]}, "c": {"300 K": [347, 183, 108, 46], "600 K": [534, 345, 198, 87], "900 K": [520, 442, 265, 121]}}, "conductivity_over_relaxation_time_1e18_per_ohm_m_s": {"300 K": [0.079, 0.7, 5.5, 41], "600 K": [0.057, 0.56, 5.1, 39], "900 K": [0.054, 0.47, 4.5, 35]}, "conductivity_over_relaxation_time_by_axis_1e18_per_ohm_m_s": {"a": {"300 K": [0.059, 0.58, 5.5, 40], "600 K": [0.053, 0.52, 5.0, 37], "900 K": [0.052, 0.45, 4.3, 34]}, "c": {"300 K": [0.12, 0.93, 5.6, 45], "600 K": [0.067, 0.64, 5.3, 42], "900 K": [0.058, 0.51, 4.7, 38]}}, "undoped_seebeck_coefficient_microvolt_per_K": {"600 K": -432, "900 K": -288}, "undoped_seebeck_coefficient_with_scattering_by_density_of_states_microvolt_per_K": {"600 K": -618, "900 K": -403}, "undoped_seebeck_coefficient_by_axis_microvolt_per_K": {"a": {"600 K": -450, "900 K": -300}, "c": {"600 K": -398, "900 K": -263}}, "undoped_conductivity_over_relaxation_time_1e18_per_ohm_m_s": {"600 K": 0.002, "900 K": 0.043}, "undoped_conductivity_over_relaxation_time_by_axis_1e18_per_ohm_m_s": {"a": {"600 K": 0.0019, "900 K": 0.043}, "c": {"600 K": 0.002, "900 K": 0.043}}, "undoped_carriers_of_each_sign_per_cm3": {"600 K": 5400000000000000.0, "900 K": 1.5e+17}, "fermi_level_below_the_valence_band_top_eV": {"300 K": [-0.04, 0.03, 0.13, 0.34], "600 K": [-0.17, -0.05, 0.09, 0.32], "900 K": [-0.34, -0.16, 0.03, 0.29]}, "conductivity_mass_in_electron_masses": {"300 K": [0.36, 0.4, 0.51, 0.68], "600 K": [0.49, 0.5, 0.55, 0.73], "900 K": [0.59, 0.6, 0.63, 0.8]}, "seebeck_mass_in_electron_masses": {"300 K": [0.42, 0.52, 0.91, 1.5], "600 K": [0.81, 0.85, 1.0, 1.5], "900 K": [1.1, 1.1, 1.2, 1.5]}, "highest_power_factor_over_relaxation_time_1e10_W_per_m_K2_s": {"300 K": 8.4, "600 K": 29, "900 K": 51}, "doping_at_that_power_factor_per_cm3": {"300 K": 3e+20, "600 K": 7e+20, "900 K": 8e+20}, "seebeck_coefficient_at_that_power_factor_microvolt_per_K": {"300 K": 72, "600 K": 99, "900 K": 132}, "with_a_coefficient_of_at_least_100_microvolt_per_K": {"highest_power_factor_over_relaxation_time_1e10_W_per_m_K2_s": {"300 K": 7.8, "600 K": 29}, "doping_at_that_power_factor_per_cm3": {"300 K": 1e+20, "600 K": 7e+20}, "seebeck_coefficient_at_that_power_factor_microvolt_per_K": {"300 K": 100, "600 K": 101}}, "gap_of_these_bands_eV": 0.74}, "structure": {"cell": {"a": 5.949, "c": 11.142}, "sites": [["Mg", "2a", 0, 0, 0], ["Cd", "2c", 0, 0.5, 0.25], ["Ge", "2b", 0, 0, 0.5], ["Ge", "2d", 0, 0.5, 0.75], ["As", "8g", 0.2232, 0.2532, 0.6232]], "relaxed_in": "r²SCAN+rVV10", "starting_structure": "a calculated one from the Open Quantum Materials Database"}, "ground_state": {"method": "r²SCAN+rVV10", "program": "dft", "energy_above_hull_meV_per_atom": 6, "magnetic_order": "none"}, "notes_on_the_results": {"notes": ["The undoped crystal's own electrons and holes change the coefficient by 10 μV/K or more up to 10¹⁸ per cm³ at 900 K, and the second set's often at heavier doping and lower temperature too. Those values hang on the gap, and on giving electrons and holes the same relaxation time. r²SCAN usually makes a gap too narrow. HSE06 gives these bands a gap of 1.10 eV.", "The bands have a gap of 0.74 eV, against a gap of 0.79 eV without spin–orbit coupling.", "Within 0.3 eV of their top, the valence bands have maxima at Γ (one valley) and at Γ (one valley, 0.14 eV lower).", "The undoped values hang on the gap, and the coefficient above all on the assumption that electrons and holes have the same relaxation time. At 600 K they hold only for a perfect crystal, since a real one's defects can outnumber so few carriers. At 300 K the gap is too wide for the sums to give them.", "The highest power factor is sought among the dopings of 10¹⁷ to 10²¹ per cm³ that give the coefficient the carriers' own sign, and leave the Fermi level within 0.5 eV of the gap. At 300 and 600 K its coefficient is under 100 μV/K in size, so the carriers' own conduction of heat would leave a poor thermoelectric.", "The remaining notes are on the crystal's structure and ground state.", "At its size, the gap in r²SCAN+rVV10 is typically 20 to 40% too narrow, by our tests, and can be under half the real one."]}, "run_times": {"this_property": ["r²SCAN single point, 2 runs (8 atoms): 10 s (4×4×4 k-mesh) and 13 s (200 k-points) on 4 vCPUs.", "r²SCAN single point with band energies, 2 runs (8 atoms, 128 k-points): 9 s (bands at 3 k-points) and 23 s (bands at 97 k-points) on 4 vCPUs.", "r²SCAN+SOC single point with band energies, 2 runs (8 atoms, 5×5×5 k-mesh): 26 s (bands at 112 k-points) and 59 s (bands at 34 k-points) on 16 vCPUs (AMD EPYC).", "r²SCAN+SOC single point with band energies, 2 runs (8 atoms, 5×5×5 k-mesh): 36 s (bands at 21 k-points) and 2.3 min (bands at 88 k-points) on 4 vCPUs.", "BoltzTraP2, band interpolation and Boltzmann transport (8 atoms, 14 bands, 223 irreducible k-points): 10 s on 4 vCPUs (Intel Xeon).", "BoltzTraP2, band interpolation and search for valleys (8 atoms, 14 bands, 223 irreducible k-points): 9 s on 4 vCPUs (Intel Xeon).", "Together these used 39 vCPU-minutes."]}}